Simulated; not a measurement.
{"formula": "La2RhIr3Sb4", "space_group": "P-4m2", "property": "plasma frequency and Fermi velocity", "method": {"name": "r²SCAN", "program": "The DFT code and BoltzTraP2 26.3.1", "known_error": "In our tests on 28 metals, its plasma frequencies missed the measured ones by 13% in the median and were mostly too high, most of all in the magnets Fe and FeSn, at 1.7 and 2.6 times the measured."}, "notes": ["BoltzTraP2 interpolated the bands from 814 irreducible k-points. The sums over the Fermi surface are at 300 K, without spin–orbit coupling. The plasma frequency is Drude's, unscreened. All electrons are taken to have one mean free path λ, which isn't calculated. Correlations that make electrons heavier are left out.", "These are the figures of the magnetic order that is given, and can change much with that order.", "The remaining notes are on the crystal's structure and ground state.", "The magnetic orders were compared without spin–orbit coupling, which is strong on Rh, and can change which is lowest."], "caution": "The crystal's structure or ground state is in some doubt; see the notes after the results.", "structure": {"cell": {"a": 4.585, "c": 10.428}, "sites": [["La", "2g", 0, 0.5, 0.2478], ["Rh", "1a", 0, 0, 0], ["Ir", "1b", 0.5, 0.5, 0], ["Ir", "2g", 0, 0.5, 0.6202], ["Sb", "1c", 0.5, 0.5, 0.5], ["Sb", "1d", 0, 0, 0.5], ["Sb", "2g", 0, 0.5, 0.8695]], "relaxed_in": "r²SCAN", "starting_structure": "a calculated one from the Alexandria database"}, "values": {"plasma_frequency_eV": 3.33, "rms_fermi_velocity_1e5_m_per_s": 4.03, "resistivity_times_mean_free_path_1e-16_ohm_m2": 19.2, "lowest_plasma_frequency_eV": 2.15, "highest_plasma_frequency_eV": 3.79, "resistivity_times_mean_free_path_along_best_axis_1e-16_ohm_m2": 15.4, "resistivity_times_mean_free_path_along_worst_axis_1e-16_ohm_m2": 38.1}, "ground_state": {"method": "r²SCAN", "program": "dft", "energy_above_hull_meV_per_atom": 6, "magnetic_order": "antiferromagnetic", "kind_of_order_is_decided_in_this_method": false}, "notes_on_the_results": {"notes": ["The plasma frequency is 3.79 eV in the ab plane and 2.15 along c, with a root mean square of 3.33. On their own k-mesh, these sums have 0.57 states per eV and atom at the Fermi level.", "The resistivity times λ is 15.4 × 10⁻¹⁶ Ω m² in the ab plane and 38.1 along c, with a harmonic mean of 19.2.", "The remaining notes are on the crystal's structure and ground state.", "The magnetic order is undecided, since the lowest states are too close to rank with confidence. DFT often gives a metal weak moments that the real one lacks, so this one's may not be real."]}, "run_times": {"this_property": ["r²SCAN single point with band energies, 11 runs (20 atoms, 256 k-points, spin-polarised): from 71 s (bands at 30 k-points) to 7.0 min (bands at 320 k-points) on 16 vCPUs (AMD EPYC), summing to 44 min.", "BoltzTraP2, band interpolation and Boltzmann transport, 5 runs (20 atoms, 24 bands): from 3 s (30 irreducible k-points) to 9 s (814 irreducible k-points) on 4 vCPUs (AMD EPYC), summing to 27 s.", "Together these used 12 vCPU-hours."]}}